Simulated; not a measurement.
{"formula": "Zr5TaRu6", "space_group": "Immm", "property": "Mössbauer parameters", "of": {"nucleus": "99Ru"}, "method": {"name": "r²SCAN", "program": "dft", "known_error": "In our tests its isomer shifts missed 11 measured ones by 0.06 mm/s on average, of a range of 1.9."}, "notes": ["The parameters are for atoms at rest. Velocities are for the γ ray of 89.4 keV. The coupling is eQVzz, for the excited level's tabulated quadrupole moment Q of +231 mb (Stone, IAEA, INDC(NDS)-0833, 2021). A site's number counts its element's sites in the structure's order.", "The isomer shift is against Ru metal, from the density at the nucleus by a straight line that is fitted to the measured shifts of 11 sites. Four of those are complex ions, which we calculated in salts of our own choice. We haven't compared this nucleus's calculated couplings with measured ones.", "Spin–orbit coupling is left out, which can move the gradients at and beside Ta. In our tests it moved some heavy elements' by next to nothing, and Bi's in Bi₂Se₃ by over half."], "structure": {"cell": {"a": 4.581, "b": 6.48, "c": 13.746}, "sites": [["Zr", "2a", 0, 0, 0], ["Zr", "4i", 0, 0, 0.3347], ["Zr", "4j", 0.5, 0, 0.167], ["Ta", "2d", 0.5, 0, 0.5], ["Ru", "4h", 0, 0.2437, 0.5], ["Ru", "8l", 0, 0.2534, 0.1638]], "relaxed_in": "r²SCAN", "starting_structure": "a calculated one from the Alexandria database"}, "values": {"sites": {"Ru1": {"isomer_shift_mm_per_s": -0.05, "quadrupole_coupling_mm_per_s": -0.12, "Vzz_1e21_V_per_m2": -1.59, "asymmetry": 0.02, "Vzz_axis": "along a"}, "Ru2": {"isomer_shift_mm_per_s": -0.04, "quadrupole_coupling_mm_per_s": -0.1, "Vzz_1e21_V_per_m2": -1.26, "asymmetry": 0.24, "Vzz_axis": "at 13° to its shortest bond (to Ta)"}}, "mean_isomer_shift_mm_per_s": -0.05}, "ground_state": {"method": "r²SCAN", "program": "dft", "energy_above_hull_meV_per_atom": 12, "magnetic_order": "none"}, "notes_on_the_results": {"notes": ["By Löwdin's projections, Ru1's d orbitals hold 7.40 electrons, and dxy + dx²−y² − (dxz + dyz)/2 − dz² is +0.03, with z along the axis of Vzz; Ru2's d orbitals hold 7.42 electrons, and dxy + dx²−y² − (dxz + dyz)/2 − dz² is +0.03, with z along the axis of Vzz. These counts move charge from anions to cations, so they compare only between sites with like neighbours, and to about 0.03 electron. A positive imbalance makes Vzz more positive, but uneven p orbitals, which aren't counted, often outweigh it."]}, "run_times": {"this_property": ["r²SCAN single point with electric field gradients, 2 runs (12 atoms): 11 s (480 k-points) and 15 s (960 k-points) on 16 vCPUs (AMD EPYC).", "r²SCAN single point (12 atoms, 480 k-points): 13 s on 16 vCPUs (AMD EPYC).", "Together these used 10 vCPU-minutes."]}}